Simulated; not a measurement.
{"formula": "Cu6As4S9", "space_group": "P1", "property": "point defect", "of": {"defect": "As on S's site", "site": ["S", "1a", 0.2493, 0.4914, 1.0094]}, "method": {"name": "r²SCAN supercell at one k-point, searched from several starting structures in PBEsol, corrected for its size, and set against HSE06's band edges", "program": "VASP 6.6.1, with our DFT code for the band edges and the permittivity, and pydefect 0.10.1 for the correction"}, "notes": ["Only the nearest neighbours are listed, so longer bonds may be left out.", "The remaining notes are on the crystal's structure and ground state.", "r²SCAN puts Cu's and Ag's filled d levels too high, so such a compound's gap is typically 0.6 to 1.1 eV too narrow, and can close."], "caution": "Some of these results are doubtful; see the notes after them.", "structure": {"cell": {"a": 9.078, "b": 9.07, "c": 9.829, "alpha": 90.11, "beta": 107.75, "gamma": 109.44}, "sites": [["Cu", "1a", 0, 0, 0], ["Cu", "1a", 0.0441, 0.3502, 0.8063], ["Cu", "1a", 0.1327, 0.0503, 0.3971], ["Cu", "1a", 0.3369, 0.4508, 0.5994], ["Cu", "1a", 0.378, 0.7764, 0.4043], ["Cu", "1a", 0.4468, 0.143, 0.1904], ["Cu", "1a", 0.4979, 0.4978, 0.9969], ["Cu", "1a", 0.5759, 0.1692, 0.6014], ["Cu", "1a", 0.647, 0.5259, 0.3848], ["Cu", "1a", 0.6911, 0.9051, 0.1918], ["Cu", "1a", 0.8043, 0.5962, 0.8066], ["Cu", "1a", 0.8518, 0.9369, 0.6099], ["As", "1a", 0.091, 0.6983, 0.6134], ["As", "1a", 0.1764, 0.3894, 0.2177], ["As", "1a", 0.2558, 0.7536, 0.999], ["As", "1a", 0.2811, 0.0657, 0.7817], ["As", "1a", 0.5095, 0.8319, 0.7843], ["As", "1a", 0.756, 0.2549, 1.0007], ["As", "1a", 0.8713, 0.2854, 0.3738], ["As", "1a", 0.9286, 0.6106, 0.2052], ["S", "1a", 0.054, 0.1022, 0.8004], ["S", "1a", 0.0816, 0.4387, 0.5982], ["S", "1a", 0.1313, 0.7963, 0.3941], ["S", "1a", 0.2015, 0.1509, 0.2019], ["S", "1a", 0.2493, 0.4914, 1.0094], ["S", "1a", 0.3359, 0.1976, 0.6002], ["S", "1a", 0.4014, 0.5328, 0.3963], ["S", "1a", 0.4363, 0.8856, 0.2058], ["S", "1a", 0.4889, 0.2433, 0.9887], ["S", "1a", 0.549, 0.5988, 0.7955], ["S", "1a", 0.5932, 0.9258, 0.5995], ["S", "1a", 0.6343, 0.2735, 0.4048], ["S", "1a", 0.6999, 0.6543, 0.1972], ["S", "1a", 0.7409, 0.9893, 0.9866], ["S", "1a", 0.7831, 0.3352, 0.7942], ["S", "1a", 0.8367, 0.6815, 0.5946], ["S", "1a", 0.8799, 0.0429, 0.4027], ["S", "1a", 0.9964, 0.7473, 0.0107]], "relaxed_in": "r²SCAN", "starting_structure": "a measured one from the Crystallography Open Database"}, "values": {"host_band_gap_eV": 1.11, "stable_charges": [0, -1], "transition_levels": [{"charges": "0/-1", "above_valence_band_eV": 0.04, "below_conduction_band_eV": 1.07, "kind": "shallow acceptor"}], "formation_energy_with_fermi_level_at_valence_band_top_eV": {"0": 0.66, "-1": 0.7}, "formation_energy_with_fermi_level_in_mid_gap_eV": 0.15, "growth_for_these_energies": {"favours_the_defect": "most", "chemical_potentials_from_elements_at_0_K_eV": {"As": 0.0, "S": -0.34}, "in_equilibrium_with": ["the phases into which the crystal would decompose, in its place", "elemental As", "solid As₄S₄ from the Materials Project"]}}, "ground_state": {"method": "r²SCAN", "program": "our DFT code", "energy_above_hull_meV_per_atom": 32, "magnetic_order": "none"}, "notes_on_the_results": {"notes": ["Charges from +1 to −1 were calculated, in a supercell of 76 atoms whose images lie 10.5 Å apart. There, at one mean-value k-point, away from Γ, VASP relaxed ten defect structures with PBEsol, and then, with r²SCAN, the best at each charge that the defect held. A relaxation stops, often at its first step in the second functional, once it is predicted to gain under 4 meV more in the first or 8 meV in the second, and that gain is counted. One that runs out of steps may have up to 50 meV left. The size correction (after Kumagai and Oba) uses a static permittivity of 13.0 to 15.3 by axis, from our DFT code's perturbation theory with r²SCAN. That functional gives this crystal a direct gap of only 0.52 eV, so the permittivity is a rough one, from a coarse k-mesh that avoids the points of high symmetry. Of three sites it is on the one that is lowest at a charge of −1, by 0.74 and 0.92 eV in PBEsol. Its other charges were started only there, and on another site its levels may differ. Of the 18 sites that S has, only three were calculated.", "Aligned by the mean electrostatic potential, HSE06's valence-band top lies 0.54 eV below r²SCAN's, and its conduction-band bottom 0.07 eV above r²SCAN's, whose gap is 0.50 eV with the supercell's settings. Unless it is said below, a deep level stays put while those edges move, so its depth changes by that edge's shift.", "The level (0/−1) is shallow: no deeper state of its hole was found by a search that began in PBEsol, and a hydrogen-like model with a calculated band mass of 0.54 free-electron masses binds it by roughly 0.036 eV.", "At a charge of −1, it has 2 Cu at 2.34 Å and 2 As at 2.42 Å, where S had 2 Cu at 2.28 Å and 2 As at 2.36 to 2.43 Å.", "These energies put the crystal 32 meV per atom above its competing phases of other formulas, so it is taken as level with them, which narrows the chemical potentials' range or fixes them.", "With the Fermi level less than 0.41 eV below the conduction-band bottom its energy is below zero, so it would form until it had pushed the Fermi level back."], "on_the_method": {"known_error": "This sort of defect wasn't checked systematically, but donors' levels deeper than 0.1 eV were 0.4 eV from measured ones on average, and anion vacancies' 0.6 eV; formation energies were 0.5 eV off for Schottky and Frenkel pairs, nearly all in halides, and a like calculation of neutral oxygen vacancies was 0.8 eV off."}}, "run_times": {"this_property": ["Our DFT code, r²SCAN single point (38 atoms, 18 k-points): 11 s on 16 vCPUs (AMD EPYC).", "Our DFT code, HSE06 single point with band energies (38 atoms, 12 k-points, bands at 3 k-points): 6.2 min on 32 vCPUs (AMD EPYC).", "Our DFT code, r²SCAN single point with band energies (38 atoms, 36 k-points, bands at 4 k-points): 49 s on 16 vCPUs (AMD EPYC).", "Our DFT code, r²SCAN DFPT permittivity and Born charges with their ground state (38 atoms, 12 k-points): 25 min on 16 vCPUs (AMD EPYC).", "Our DFT code, r²SCAN DFPT Γ-point phonons with their ground state (38 atoms, 12 k-points): 8.3 min on 16 vCPUs (AMD EPYC).", "pydefect, finite-size charge corrections, 9 runs: 2 s each on 4 vCPUs (AMD EPYC), summing to 18 s.", "Its runs, timed or not, include those on the perfect crystal, and any on an element, but not those behind its hull of competing phases."]}}